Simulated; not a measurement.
{"formula": "Fe3Ga", "space_group": "Fm-3m", "property": "the elastic constants, and the bulk, shear and Young's moduli", "method": {"name": "small strains, starting from the crystal as relaxed in r²SCAN+rVV10", "program": "our DFT code", "run_in": "r²SCAN+rVV10", "as_run": ["Our DFT code strained the relaxed crystal, in r²SCAN+rVV10."], "in_general": "The cell is strained slightly along each independent direction, its atoms are relaxed, and the elastic constants are read from the stresses, in the ground state's own method and magnetic order. The moduli are Hill's means for a dense polycrystal at 0 K. They say how a perfect crystal gives at first, and nothing of when it yields or breaks. Our DFT code, VASP or ABINIT gives the forces and stresses, and our own scripts fit the constants to them. Outside our DFT code they also relax the atoms, and they correct VASP's stress for its cutoff.", "caveats": ["Fe–Ga crystals of this composition are usually body-centred cubic, and only partly ordered. This is their fully ordered form, in Fm-3m, with the same cubic axes."]}, "notes": ["Our DFT code strained the relaxed crystal, in r²SCAN+rVV10."], "caution": "Some of these results are doubtful; see the notes after them.", "structure": {"cell": {"a": 5.772}, "sites": [["Fe", "4a", 0, 0, 0], ["Fe", "8c", 0.25, 0.25, 0.25], ["Ga", "4b", 0.5, 0.5, 0.5]], "relaxed_in": "r²SCAN+rVV10", "starting_structure": "a calculated one from the Materials Project"}, "values": {"bulk_modulus_in_GPa": null, "shear_modulus_in_GPa": null, "Young's_modulus_in_GPa": null}, "notes_on_the_results": {"notes": ["Stiffness: no reliable result. A strained cell lies 1.7 meV per atom lower than it would if its stress were linear in the strain, so the stresses give no reliable elastic constants. That can happen where a strain lets an open shell's orbitals or spins settle into another state, or where the crystal is near an instability.", "A linear fit to the stresses all the same gives, in GPa, C₁₁ = 43.7, C₁₂ = 221, C₄₄ = 77.4 (atoms relaxed under strains of about 2%). By those the crystal would be mechanically unstable. These numbers may be far off, and don't count as results."]}, "run_times": {"this_calculation": ["Our DFT code, r²SCAN+rVV10 relaxation in a fixed cell for the elastic constants, 3 runs (4 atoms, 18×18×18 k-mesh, spin-polarised): from 10 s (1 step) to 2.4 min (3 steps) on 16 vCPUs, summing to 3.8 min."]}}